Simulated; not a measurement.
{"formula": "RbMnTc2O8", "space_group": "P-3", "property": "plasma frequency and Fermi velocity", "method": {"name": "r²SCAN", "program": "The DFT code and BoltzTraP2 26.3.1", "known_error": "In our tests on 28 metals, its plasma frequencies missed the measured ones by 13% in the median and were mostly too high, most of all in the magnets Fe and FeSn, at 1.7 and 2.6 times the measured."}, "notes": ["BoltzTraP2 interpolated the bands from 512 irreducible k-points. The sums over the Fermi surface are at 300 K, without spin–orbit coupling. The plasma frequency is Drude's, unscreened. All electrons are taken to have one mean free path λ, which isn't calculated. Correlations that make electrons heavier are left out.", "These are the figures of the magnetic order that is given, and can change much with that order.", "The remaining notes are on the crystal's structure and ground state.", "Without a U, r²SCAN can turn an insulating oxide or halide with moments into a metal.", "r²SCAN can give a metal moments that are too large, or that the real one lacks, and can choose the wrong order."], "caution": "The crystal's structure or ground state is in some doubt; see the notes after the results.", "structure": {"cell": {"a": 5.574, "c": 7.65}, "sites": [["Rb", "1a", 0, 0, 0], ["Mn", "1b", 0, 0, 0.5], ["Tc", "2d", "1/3", "2/3", 0.265], ["O", "2d", "1/3", "2/3", 0.0402], ["O", "6g", 0.0945, 0.3338, 0.3385]], "relaxed_in": "r²SCAN", "starting_structure": "a calculated one from the Alexandria database"}, "values": {"plasma_frequency_eV": 0.82, "rms_fermi_velocity_1e5_m_per_s": 0.97, "resistivity_times_mean_free_path_1e-16_ohm_m2": 77.0, "lowest_plasma_frequency_eV": 0.54, "highest_plasma_frequency_eV": 0.93, "resistivity_times_mean_free_path_along_best_axis_1e-16_ohm_m2": 63.3, "resistivity_times_mean_free_path_along_worst_axis_1e-16_ohm_m2": 136, "spin_polarisation_of_current_percent": -100}, "ground_state": {"method": "r²SCAN", "program": "dft", "energy_above_hull_meV_per_atom": 108, "magnetic_order": "ferromagnetic"}, "notes_on_the_results": {"notes": ["The plasma frequency is 0.93 eV in the ab plane and 0.54 along c, with a root mean square of 0.82.", "The resistivity times λ is 63.3 × 10⁻¹⁶ Ω m² in the ab plane and 136 along c, with a harmonic mean of 77.0.", "The mean plasma frequency is 0.00 eV for the majority spin and 0.82 eV for the minority spin, which add in squares. In these sums the two spins have 0.00 and 0.47 states per eV and atom. With one relaxation time, the current's spin polarisation is 100%, in favour of the minority spin.", "The remaining notes are on the crystal's structure and ground state.", "The Mn ions lie on a symmetry axis and, by a rough count from the net moment, may have their d level partly filled. Uniform strains that split it led to no clearly lower state, but no run started from a Jahn–Teller distortion that alternates from ion to ion. So r²SCAN could have missed a gap that needs such a distortion, or an order of the orbitals or charges.", "The ground state's Fermi level lies about 0.2 eV above a gap of about 0.8 eV, with 1 electron between them for every 12 atoms."]}, "run_times": {"this_property": ["r²SCAN single point with band energies, 5 runs (12 atoms, 486 k-points, spin-polarised): from 14 s (bands at 320 k-points) to 39 s (bands at 68 k-points) on 16 vCPUs, summing to 2.1 min.", "BoltzTraP2, band interpolation and Boltzmann transport, 3 runs (12 atoms, 5 bands): from 4 s (179 irreducible k-points) to 5 s (68 irreducible k-points) on 4 vCPUs (AMD EPYC), summing to 13 s.", "Together these used 35 vCPU-minutes."]}}